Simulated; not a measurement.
{"formula": "MnF3", "space_group": "Pm-3m", "property": "optical response and colour of a metal", "method": {"name": "r²SCAN+U (U = 1.7 eV on Mn)", "program": "dft", "known_error": "In our tests on 21 metals, its reflectance near 633 nm missed the measured one by 4 percentage points in the median, but by 19 to 28 in copper, TiN and AuAl₂, and in an earlier test by 38 in VN."}, "notes": ["The spectrum is that of independent particles, without local fields or spin–orbit coupling. The free electrons' damping isn't calculated, but taken as 0.1 eV. The transitions between bands are smeared by 0.1 eV, and their lifetimes, which would smooth peaks and dips, are left out.", "A reflectance is a flat surface's at normal incidence, and the colour is that of its mirror reflection in daylight. They and ε are means over polarisations. The film is free-standing and has that mean ε, and the sunlight is AM1.5G. The sphere is far smaller than the wavelength, and a value for a range is a mean over photon energy.", "These are the figures of the magnetic order that is given, and can change much with that order. The plasma energy and colour can be far off if the moments are false.", "The lowest plasmon is taken as the first energy at which ε₁ rises through zero with an ε₂ under 2, or under 5 if that zero is sharp. The strongest peak of energy loss can lie far higher.", "The remaining notes are on the crystal's structure and ground state.", "r²SCAN+U can choose the wrong magnetic order, or give one to a crystal that really has none."], "caution": "The crystal's structure or ground state is in some doubt; see the notes after the results.", "values": {"unscreened_plasma_energy_of_free_electrons_eV": 3.13, "lowest_plasmon_eV": 2.74, "interband_onset_eV": null, "width_of_clear_window_above_plasmon_eV": 3.77, "reflectance_percent": {"450 nm": 38, "550 nm": 78, "633 nm": 61, "650 nm": 57}, "permittivity_at_633_nm": {"ε1": -3.2, "ε2": 2.2}, "interband_ε2": {"0.5 eV": 2.7, "0.75 eV": 3.0, "1 eV": 3.7, "1.25 eV": 4.4, "1.5 eV": 4.1, "2 eV": 1.6, "3 eV": 0.03, "5 eV": 0.06}, "plasmonic_quality_−ε1/ε2_at_633_nm": 1.5, "colour_CIELAB": {"L*": 89, "a*": -21, "b*": 30, "C*": 36}, "sunlight_absorbed_by_an_opaque_piece_percent": 43, "daylight_through_a_10_nm_film_percent": 91, "absorption_of_a_small_sphere_in_water_um2_per_um3": {"400 to 700 nm": 33, "700 to 1350 nm": 32}, "mean_interband_ε2_from_800_to_2500_nm": 3.7}, "structure": {"cell": {"a": 3.837}, "sites": [["Mn", "1a", 0, 0, 0], ["F", "3d", 0.5, 0, 0]], "relaxed_in": "r²SCAN+U (U = 1.7 eV on Mn)", "starting_structure": "a calculated one from the Open Quantum Materials Database"}, "ground_state": {"method": "r²SCAN+U", "program": "dft", "energy_above_hull_meV_per_atom": 23, "magnetic_order": "ferromagnetic", "kind_of_order_is_decided_in_this_method": false}, "notes_on_the_results": {"notes": ["With the transitions between bands, the lowest plasmon lies at 2.74 eV, where the mean ε₁ rises through zero and ε₂, with the free electrons' part, is 0.09.", "Up to 8 eV, the mean ε₂ of the transitions between bands has local peaks of 4.4 at 1.3 eV, 0.21 at 3.6 eV and 3.2 at 7.0 eV. It is already over 1 at 0.3 eV, the lowest energy that is looked at, so no onset is given. But it falls under 1 higher up. Counting only energies below 5 eV, it stays there longest from 2.08 eV, and that stretch ends at 6.51 eV. It stays under 1 from the plasmon up to 6.51 eV, which is a clear window of 3.77 eV.", "Between 0.5 and 5 eV, a small sphere of it in water absorbs with its most prominent peak at 2.06 eV, where its cross-section for each volume is 137 μm² per μm³ and ε is −2.8 + 1.2i. The sphere's plasmon needs ε₁ near −3.5 and a small ε₂.", "The remaining notes are on the crystal's structure and ground state.", "The crystal's relaxation began in space group P321 with 12 atoms in the primitive cell, and ended within 0.03 Å of the higher symmetry of space group Pm-3m.", "The crystal lies 23 meV per atom above another structure of this formula, a measured one (COD 2310706) in space group C2/c.", "The Mn ions lie on a symmetry axis and, by a rough count from the net moment, may have their d level partly filled, and no run started from a Jahn–Teller distortion that alternates from ion to ion. So r²SCAN+U could have missed a gap that needs such a distortion, or an order of the orbitals or charges.", "The crystal comes out as a metal with its U, which suits insulators: a U favours moments, and an order of charges or orbitals that would open a gap can be missed."]}, "run_times": {"this_property": ["r²SCAN+U single point with independent-particle optics (4 atoms, 3,456 k-points, 24 empty bands, k·p interpolation between the k-points, spin-polarised): 39 min on 4 vCPUs (Intel Xeon)."]}}